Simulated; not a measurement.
{"film": "amorphous In–Zn oxide (In:Zn = 2:1)", "defect": "a proton", "series": "Protons in whole cells of amorphous In–Ga–Zn oxides, from film to film", "method": "Plane-wave PAW DFT in our DFT code, at the one k-point (¼, ¼, ¼) and at the film's own fixed lattice. r²SCAN found the structures, with the middle of a smooth cutoff at 330 eV in the searches and then at 540 eV. HSE06, DD-PBE0 and HISS are single points at those structures, at 510 eV. DD-PBE0 has 1/ε∞ = 0.246 of exact exchange, by the film's calculated ε∞, and HISS is a double range-separated hybrid. An even number of electrons was relaxed without spin, and then tested for a lower magnetic state in r²SCAN, but not in the hybrids. \"HSE06, relaxed\" has each structure converged again in HSE06. The search alone was at the k-point (½, ½, ½). A site is named by the metals about its O in the perfect film. The proton was relaxed from three starts on every O, and from more on the lower ones, with no anneal of the film. The hydride was relaxed in holes throughout the cell, and again about the lowest. A minimum or a hop wasn't kept if its atoms that move over 0.5 Å are 20 or more, and form a chain across the cell, and so join their own images. A glass can relax for good when it's disturbed. So at low or limiting minima the defect was undone and the film relaxed, and any gain of over 0.05 eV was added back there, and at each minimum that is nearer to that film than to the first. That test can miss a gain, so a low site may still owe some of its depth to one. It can also find a gain that a form hadn't taken, which puts that form too high. At −1, H was also searched throughout the cell as a hydroxyl beside two electrons that metals trap, mostly by drawing two metals together as the O between them made way. That search was at (¼, ¼, ¼), and passed over any form whose undoing left the glass itself lower. Each such form has its own correction for images. It had no hops, so how fast it arises is unknown. The table's energies are r²SCAN single points at 540 eV on the search's structures. An O's lowest minimum may also be one that the search for hops came upon, and the low sites were searched hardest. The cell's lowest were relaxed again at 540 eV. A linear fit of ours, of the hybrids' energies to interatomic distances, then picked any further minima of charge +1 that a hybrid might put under the lowest, and up to three of those were converged too. One was passed over if it lay in another relaxed film, or if its own or a neighbour's undoing showed a gain in r²SCAN, or by that fit one of over half its depth in a hybrid. No value is the fit's. A formation energy has the Fermi level at the same method's conduction edge, with the atoms at rest, counts O from ½O₂ and H from ½H₂, and has Kumagai and Oba's correction for a charge's images, as the mean over the cell's converged structures at that charge. The level is the Fermi level at which the lowest forms that were found at the two charges tie, wherever they lie in the cell. It's counted from that edge, so one in the gap is negative. Lengths, charges and harmonic wavenumbers are r²SCAN's. In, Ga and Zn count as bonded to O within 2.65, 2.35 and 2.5 Å, and to H within 2.45, 2.2 and 2.25. A bond to O is broken or made if it passes that by 0.15 Å on both sides.", "film's_making": "The film is modelled by 8 cubic, periodic and stoichiometric cells of 168 atoms, with no surface and no hydrogen of their own. A learned potential cooled each from a melt, at 30 K/ps from 1,900 to 700 K, at no pressure. Most compositions were cooled more slowly, but those like this one then tend to crystallise. r²SCAN relaxed the cells to zero pressure, though a cube keeps a shear stress of about 1 GPa, and aged them: it put a vacancy (neutral, and +2) or a proton at each O, or a hydride beside each metal atom, relaxed, undid that and relaxed again, and kept any form that was over 0.04 eV lower with no O–O or metal–metal bond. A wider search can still find lower ones. A sputtered or ALD film isn't made so, and its structure may differ.", "known_errors": "In six cells of different compositions, r²SCAN's search for the proton went on with more starts at every O and about 70% more hops, which lowered the lowest site in one, by 0.06 eV. An anneal by a learned potential, of 32 ps at up to 900 K, then led to a deeper site in two, by 0.12 and 0.18 eV (9 and 15% of the long-range barrier), or in all six, by up to 0.5, if changes that span the cell count. None of those cells was of lowered density. Some of a site's depth in a hybrid may be a gain of the film's that r²SCAN lacks. The remaining tests were of defects at single sites in such films. Forms in five compositions were relaxed again in cells eight times as large, in r²SCAN at the lower cutoff and with no new search. Some bare vacancies then gave their electrons to the band, and fell by 0.4 to 1.5 eV (30% of r²SCAN's gap or more), so the small cell can hold forms that a film wouldn't. They were all three neutral ones whose filled level lay within 0.3 eV of the conduction edge, three of 13 from there to 0.7, and seven of nine at +1 within 0.6, but none of 13 deeper forms. With electrons kept at the defect, 39 levels moved by 0.05 eV (root mean square; 4% of that gap), and 81 formation energies by 0.06, but 20 others, in which more than five atoms move over 0.5 Å, by 0.18 (15%). At the same structures, 16 r²SCAN levels differed in VASP by 0.04 eV, and 40 formation energies by 0.07 (root mean squares; 3 and 5% of the gap). From each method's conduction edge, 29 levels lay on average 0.57 eV higher in r²SCAN than in the RPA with G₀W₀'s edge, and 0.40 higher in HSE06 (19 and 14% of G₀W₀'s gap). DD-PBE0's and HISS's differed from the RPA's by 2 and 5% of it (root mean squares), though their gaps are 17% wider. Those tests were made before the hydroxyl was searched at −1. With about twice the starts its energy stayed within 0.05 eV at 17 of 24 sites, fell at six, by up to 0.3 eV (about 25% of r²SCAN's gap), and rose at one, by 0.4. A site then also starts from the whole cell's other minima, which lowered about one in eight, by a median of 0.3 eV and up to 1.2. Others may be missed by as much. In cells eight times as large, 20 forms with two electrons trapped beside one H were relaxed again too. Five of the nine whose filled level lay over r²SCAN's conduction edge or within 0.3 eV of it gave them to the band, but none of 11 deeper ones. With their electrons kept, their levels moved by 0.05 eV (root mean square; 3% of r²SCAN's gap). With the hydroxyl, 13 r²SCAN levels differed in VASP by 0.02 eV (2% of the gap), and 11 lay on average 0.57 eV over the RPA's, HSE06's 0.36 over, DD-PBE0's 0.04 under and HISS's 0.06 over (19, 12, 1 and 2% of G₀W₀'s gap). The correction for images puts its whole charge at the H, which by a model of two point charges lowers its level by about 0.02 eV.", "lab_check": "We found no measured thermodynamic level or formation energy of this defect in an amorphous film, so those and their trends with composition are unchecked. r²SCAN and HSE06 make H a shallow donor in crystalline ZnO, In₂O₃ and β-Ga₂O₃, as H or muonium is observed to be, while DD-PBE0 and HISS put its (+1/−1) level 0.3 eV under β-Ga₂O₃'s conduction edge. In dense amorphous InGaZnO₄ each method makes the lowest H⁺ stabler than the lowest H⁻ up to the conduction edge, in all eight cells, and in HSE06 no neutral atom was stable at any of 58 sites, as measured carriers and muons imply. A hydroxyl beside two trapped electrons, which was searched after that check, is stabler than the cell's lowest H⁺ at the edge in one of them in DD-PBE0 and HISS, and in none in r²SCAN or HSE06. With no bar set, H⁻'s filled level there (at the 50 or so sites where it stood out from the valence band) was on average 27% shallower in HSE06 than a measured state that grows with H but may be OH's, and 3 to 6% deeper in HISS and DD-PBE0. Five of hydrogen's harmonic wavenumbers in crystalline ZnO and In₂O₃ were 5.3% from measured ones in r²SCAN (root mean square, with the stretches' anharmonicity taken out), which just misses our bar of 5%. HSE06's gap of amorphous InGaZnO₄ is 21% under measured ones, and DD-PBE0's and HISS's are 8 to 9% over.", "cell": {"name": "cell 3", "atoms": "In48 Zn24 O96", "side_Å": 13.03, "film's_density_g/cm³": 6.48, "defects_per_cm³": "5e+20"}, "table_in_r²SCAN": {"columns": "the O and its metals; and at its lowest minimum, H's distances to that O and to the next in Å, the furthest move of an atom of the film in Å, and the energy. Energies are in eV, over the table's lowest.", "rows": ["72 InZn3 1.012 1.67 0.9 0.90", "73 In2Zn 0.993 1.91 1.0 1.04", "74 In2Zn3 0.972 1.93 0.6 1.16", "75 In3 1.005 1.66 1.3 0.33", "76 Zn4 0.987 1.79 1.2 0.74", "77 In4 1.003 1.57 1.0 0.68", "78 In2Zn2 0.991 1.72 0.3 1.85", "79 In4 0.974 2.16 0.7 1.62", "80 Zn4 1.005 1.67 1.0 1.26", "81 In2Zn 0.968 2.25 0.3 1.33", "82 In2Zn 0.992 1.73 1.2 0.00", "83 In2Zn2 1.013 1.63 0.7 0.98", "84 In2Zn2 1.033 1.55 0.6 0.64", "85 InZn3 1.016 1.56 0.8 1.43", "86 In4 0.977 1.95 0.7 1.12", "87 In4 0.992 1.67 1.1 1.18", "88 In3 0.974 2.39 1.0 0.72", "89 In3Zn 0.998 1.70 0.6 1.36", "90 InZn2 0.968 2.50 0.7 0.72", "91 In2Zn2 0.967 2.66 0.5 1.15", "92 In3Zn 0.981 2.10 0.3 1.42", "93 In3Zn 0.990 1.72 0.8 1.05", "94 In2Zn 1.002 1.66 0.2 0.89", "95 In3 0.991 1.77 0.8 0.74", "96 In3Zn 1.013 1.58 0.7 0.64", "97 In3Zn 1.014 1.64 0.5 1.29", "98 In3Zn 0.996 1.63 0.8 1.09", "99 In3Zn 0.970 2.36 0.7 0.69", "100 In3Zn 0.982 1.89 0.5 1.35", "101 In4 0.992 1.68 0.4 1.45", "103 In3Zn 0.974 2.02 1.0 0.74", "104 In4 1.018 1.59 1.5 0.99", "105 In4 1.008 1.72 1.0 1.12", "106 In3 1.031 1.51 0.3 1.00", "107 In3 0.992 1.84 0.5 0.94", "108 In2Zn 1.000 1.75 0.7 0.70", "109 In4 1.033 1.53 0.5 0.88", "110 In4 0.980 2.09 0.6 1.80", "111 In3Zn 0.977 1.96 0.5 1.02", "112 In3Zn 0.979 2.09 0.7 1.20", "113 In4 0.976 1.96 0.8 1.23", "114 In2Zn2 0.979 1.86 0.5 1.19", "115 In3Zn 0.991 1.84 0.8 1.21", "116 In2Zn2 0.988 1.81 0.4 0.97", "117 In2Zn2 0.971 2.10 1.1 1.42", "118 In2Zn2 0.971 2.14 0.9 1.55", "119 In2Zn2 1.038 1.52 1.0 1.10", "120 In3Zn 0.980 1.86 1.3 1.43", "121 In3Zn 0.979 2.01 1.2 0.71", "122 In3Zn 0.970 2.14 0.7 1.19", "123 In2Zn 0.974 1.93 0.2 1.20", "124 In3Zn 0.993 1.78 1.2 1.00", "125 In2Zn 1.000 1.66 1.2 0.62", "126 In4 0.983 1.78 0.6 1.25", "127 In3Zn 0.986 1.93 0.8 1.42", "128 In3 0.989 1.75 0.4 0.38", "129 In4 0.975 1.97 0.6 1.39", "130 InZn3 0.969 2.61 1.2 1.39", "131 In3Zn 0.999 1.68 1.3 1.14", "132 In3 0.972 2.14 0.2 0.31", "133 In3Zn 0.990 1.88 0.7 1.84", "134 In2Zn 0.969 2.13 0.3 0.30", "135 Zn4 1.033 1.53 1.5 1.17", "136 In2Zn 0.982 1.85 1.0 0.45", "137 In4 0.997 1.79 0.8 1.86", "138 In4 1.064 1.40 0.8 1.59", "139 In3 1.064 1.48 0.5 0.69", "140 In3Zn 0.977 2.17 1.1 1.01", "141 In4 1.022 1.50 0.4 1.32", "142 In3Zn 1.014 1.71 0.8 1.23", "143 In3Zn 0.981 1.97 1.0 1.20", "144 In3 1.032 1.50 0.7 0.91", "145 In4 0.970 2.30 0.7 1.36", "146 In4 0.987 1.76 1.4 0.43", "147 In3Zn 1.052 1.36 0.7 1.13", "148 InZn2 1.000 1.71 0.9 0.81", "149 In3 0.981 2.33 0.7 0.99", "150 InZn2 0.988 2.01 0.6 0.91", "151 In3Zn 1.020 1.58 0.7 1.72", "152 In3Zn 1.007 1.67 0.7 0.63", "153 In4 0.988 1.78 0.2 1.46", "154 In2Zn2 0.997 1.61 0.7 0.73", "155 In3Zn 0.982 1.80 0.3 1.63", "156 In3Zn 1.038 1.53 1.0 1.24", "157 In3 1.014 1.62 0.9 1.01", "158 In3Zn 0.976 2.29 1.0 1.61", "159 In3Zn 1.001 1.67 1.4 1.17", "160 In3Zn 1.049 1.44 0.7 0.69", "161 In2Zn2 0.988 1.82 0.7 0.61", "162 In3Zn 0.993 1.92 0.8 0.86", "163 In4 0.992 1.84 1.1 0.89", "164 In2Zn2 0.972 2.33 1.2 1.31", "165 In4 0.968 2.38 0.7 1.43", "166 In3Zn 0.979 2.12 0.5 1.12", "167 In2Zn2 1.018 1.61 0.5 1.46"], "mean_eV": 1.07, "standard_deviation_eV": 0.38, "mean_by_metals_eV": {"In2Zn": "0.72 at 9 sites", "In3": "0.73 at 11 sites", "InZn2": "0.81 at 3 sites", "Zn4": "1.05 at 3 sites", "In2Zn2": "1.15 at 13 sites", "In3Zn": "1.16 at 32 sites", "InZn3": "1.24 at 3 sites", "In4": "1.25 at 20 sites"}}, "O_on_which_no_minimum_was_kept": {"In2Zn2": 1}, "cell's_gap_eV": {"r²SCAN": 0.89, "HSE06": 1.87, "DD-PBE0": 2.52, "HISS": 2.75, "HSE06, relaxed": 1.94}, "lowest_at_charge_+1": [{"site": "O 82 (In2Zn)", "its_metals_in_the_perfect_film_(and_how_many_O_each_has)": "Zn at 1.94 Å (4 O), In at 2.11 Å (6 O), In at 2.15 Å (5 O)", "hydrogen_is": "a hydroxyl", "hydrogen": [{"nearest_O_Å": 0.992, "next_O_Å": 1.73, "between_those_O_Å": 2.72, "nearest_O's_metals": "In at 2.13 Å (6 O), In at 2.16 Å (6 O)", "Bader_charge_e": 0.62}], "H's_wavenumbers_cm⁻¹": [3192, 1099, 914], "film's_change": {"furthest_move": "Zn by 1.19 Å", "move_over_0.5_Å": "2 Zn, 5 O and 1 In", "bonds_broken": "4 In–O and 2 Zn–O", "bonds_made": "5 In–O and 2 Zn–O"}, "atoms_within_3.5_Å_xyz": "H 0.00 0.00 0.00; O 0.85 -0.34 0.39; O -1.45 0.74 -0.59; In 1.91 1.41 1.09; In 0.56 -1.58 2.09; O 1.21 2.17 -1.02; In -0.85 2.57 -1.38; In -2.28 -0.61 -1.95; O 0.19 2.77 1.39; O -1.20 -0.70 2.81; In -0.84 1.51 2.64; Zn -0.28 -3.10 -1.07; O 1.13 0.54 3.13; O -0.51 -3.22 0.94", "formation_energy_eV": {"r²SCAN": -1.97, "HSE06": -1.92, "DD-PBE0": -1.64, "HISS": -1.69, "HSE06, relaxed": -1.9}}, {"site": "O 82 (In2Zn)", "its_metals_in_the_perfect_film_(and_how_many_O_each_has)": "Zn at 1.94 Å (4 O), In at 2.11 Å (6 O), In at 2.15 Å (5 O)", "hydrogen_is": "a hydroxyl", "hydrogen": [{"nearest_O_Å": 0.993, "next_O_Å": 1.74, "between_those_O_Å": 2.73, "nearest_O's_metals": "In at 2.13 Å (6 O), In at 2.16 Å (6 O)", "Bader_charge_e": 0.62}], "H's_wavenumbers_cm⁻¹": [3166, 1109, 909], "film's_change": {"furthest_move": "Zn by 1.18 Å", "move_over_0.5_Å": "1 Zn, 4 O and 1 In", "bonds_broken": "3 In–O and 1 Zn–O", "bonds_made": "3 In–O and 1 Zn–O"}, "atoms_within_3.5_Å_xyz": "H 0.00 0.00 0.00; O 0.84 -0.31 0.42; O -1.46 0.70 -0.64; In 1.92 1.43 1.11; In 0.56 -1.58 2.11; O 1.24 2.19 -1.00; In -0.83 2.54 -1.39; O 0.19 2.82 1.41; In -0.81 1.53 2.65; O -1.15 -0.66 2.88; In -2.40 -0.60 -2.01; Zn -0.15 -3.04 -1.08; O -0.47 -3.19 0.95; O 1.18 0.61 3.14; O -1.92 -2.51 -1.32", "formation_energy_eV": {"r²SCAN": -1.93, "HSE06": -1.84, "DD-PBE0": -1.56, "HISS": -1.58, "HSE06, relaxed": -1.81}}], "lowest_H⁻_at_charge_−1,_from_158_starts": [{"hydrogen_is": "H on metal", "hydrogen": [{"nearest_O_Å": 2.536, "its_metals": "Zn at 1.65 Å (3 O), In at 1.93 Å (5 O)", "Bader_charge_e": -0.46}], "H's_wavenumbers_cm⁻¹": [1605, 854, 652], "film's_change": {"furthest_move": "Zn by 0.67 Å", "move_over_0.5_Å": "1 Zn", "bonds_broken": "1 In–O and 1 Zn–O", "bonds_made": "1 In–O"}, "atoms_within_3.5_Å_xyz": "H 0.00 0.00 0.00; Zn -1.34 0.94 -0.23; In -0.09 -1.90 0.36; Zn 2.36 0.10 0.14; O 1.69 -1.27 1.40; O 0.49 -1.83 -1.80; O -1.10 1.31 -2.11; O -1.08 2.38 1.04; O -1.17 -1.46 2.17; In -0.06 -0.24 -2.97; O 2.17 1.91 0.85; O -3.03 -0.06 -0.05; In 0.64 -0.51 3.27; O -1.77 -2.87 -0.55; Zn 0.69 2.91 1.66; O 2.98 -0.32 -1.72", "formation_energy_eV": {"r²SCAN": 0.96, "HSE06": 0.89, "DD-PBE0": 0.6, "HISS": 0.58, "HSE06, relaxed": 0.86}}, {"hydrogen_is": "H on metal", "hydrogen": [{"nearest_O_Å": 2.654, "its_metals": "In at 1.86 Å (5 O), In at 2.18 Å (4 O)", "Bader_charge_e": -0.47}], "H's_wavenumbers_cm⁻¹": [1332, 717, 687], "film's_change": {"furthest_move": "O by 1.23 Å", "move_over_0.5_Å": "2 O", "bonds_made": "1 Zn–O"}, "atoms_within_3.5_Å_xyz": "H 0.00 0.00 0.00; In 1.59 0.33 -0.92; In -1.41 1.19 1.16; O 0.00 0.66 2.57; O 0.19 0.22 -2.67; O -1.26 2.46 -0.44; O 2.34 -1.76 -0.36; O -1.31 -2.54 -0.77; O 2.81 0.59 0.85; O -2.44 -0.59 1.67; O 0.52 -2.38 1.81; Zn 1.67 1.53 2.05; In 0.67 -2.97 -0.31; O 1.36 2.49 -1.25; In -0.94 -1.56 -2.66; In -3.04 -1.40 -0.15; In -0.75 -1.27 3.06; In -0.45 2.37 -2.47; O -2.74 -0.58 -2.06", "formation_energy_eV": {"r²SCAN": 1.08, "HSE06": 0.91, "DD-PBE0": 0.62, "HISS": 0.43, "HSE06, relaxed": 0.87}}], "level_(+1/−1)_with_H⁻_alone_at_−1,_from_the_conduction_edge_eV": {"r²SCAN": 1.46, "HSE06": 1.41, "DD-PBE0": 1.12, "HISS": 1.06, "HSE06, relaxed": 1.38}, "methods_agree_on_its_sign": true, "lowest_hydroxyls_beside_two_trapped_electrons_at_charge_−1,_from_394_starts": [{"hydrogen_is": "a hydroxyl", "hydrogen": [{"nearest_O_Å": 0.995, "next_O_Å": 1.73, "between_those_O_Å": 2.71, "nearest_O's_metals": "Zn at 2.06 Å (4 O), In at 2.19 Å (6 O)", "Bader_charge_e": 0.61}], "trapped_electrons": {"of_the_highest_filled_level": "In with 3 O has 20% (and gains 0.75 e), Zn with 3 O has 16% (and gains 0.35 e)", "closest_of_those_metals": "In–Zn at 2.60 Å, against 3.46 in the perfect film"}, "H's_wavenumbers_cm⁻¹": [3128, 1065, 970], "film's_change": {"furthest_move": "O by 2.09 Å", "move_over_0.5_Å": "8 O and 5 In", "bonds_broken": "8 In–O and 1 Zn–O", "bonds_made": "7 In–O and 2 Zn–O"}, "atoms_within_3.5_Å_xyz": "H 0.00 0.00 0.00; O 0.80 -0.55 0.22; O -1.36 0.78 -0.74; Zn 0.18 -2.27 -0.74; In 0.79 -1.53 2.17; In -0.36 2.21 -1.88; In -0.49 1.52 2.54; O -0.96 -0.61 2.85; O 0.59 2.77 1.25; In 2.42 1.65 1.15; O -1.63 -2.41 -1.27; In -2.40 -0.60 -2.01; O 1.48 0.63 2.92; O -0.29 -3.23 1.02; Zn 2.05 1.41 -2.43", "formation_energy_eV": {"r²SCAN": -0.01, "HSE06": -0.27, "DD-PBE0": -0.56, "HISS": -0.57, "HSE06, relaxed": -0.32}, "notes": ["It came from the search at a single site, whose runs are in that one's record."]}, {"hydrogen_is": "a hydroxyl", "hydrogen": [{"nearest_O_Å": 1.0, "next_O_Å": 1.68, "between_those_O_Å": 2.67, "nearest_O's_metals": "In at 2.13 Å (6 O), In at 2.15 Å (5 O)", "Bader_charge_e": 0.63}], "trapped_electrons": {"of_the_highest_filled_level": "Zn with 3 O has 16% (and gains 0.44 e), In with 4 O has 15% (and gains 0.55 e)", "closest_of_those_metals": "Zn–In at 2.65 Å, against 3.15 in the perfect film"}, "H's_wavenumbers_cm⁻¹": [3018, 1152, 934], "film's_change": {"furthest_move": "O by 2.54 Å", "move_over_0.5_Å": "2 O and 2 Zn", "bonds_broken": "1 In–O and 2 Zn–O", "bonds_made": "1 In–O and 2 Zn–O"}, "atoms_within_3.5_Å_xyz": "H 0.00 0.00 0.00; O 0.85 -0.32 0.41; O -1.44 0.68 -0.54; In 1.93 1.42 1.07; O 1.21 2.19 -0.89; In 0.51 -1.59 2.10; In -0.91 2.47 -1.41; In -2.25 -0.88 -1.88; Zn -0.56 -2.80 -1.18; In -0.95 1.53 2.59; O -1.21 -0.68 2.84; O 1.09 0.74 3.03; O -0.58 -3.24 0.83; O -0.30 3.09 1.41; O 1.37 -2.86 -1.42", "formation_energy_eV": {"r²SCAN": 0.15, "HSE06": 0.11, "DD-PBE0": -0.19, "HISS": 0.01, "HSE06, relaxed": 0.06}, "notes": ["Here, in r²SCAN, the highest filled level lies over the conduction edge or within 0.3 eV of it, so in a larger cell the band may take its electrons.", "The film doesn't go back once this form is undone, but in r²SCAN stays 1.66 eV over where it began, which could hide a gain of its own."]}], "that_level_with_the_lower_of_H⁻_and_a_hydroxyl_beside_two_trapped_electrons_eV": {"r²SCAN": 0.98, "HSE06": 0.83, "DD-PBE0": 0.54, "HISS": 0.56, "HSE06, relaxed": 0.79}, "methods_agree_on_that_one's_sign": true, "notes": ["The defect was undone at 80 minima of charge +1, and the film gained under 0.05 eV at each."], "run_times": ["rough r²SCAN relaxations of a search, in our DFT code, 180 runs (168 to 169 atoms): 55 to 3,133 s each on 4 vCPUs (AMD EPYC, Intel Xeon).", "r²SCAN single points at the search's sites, with the search for lower states, in our DFT code, 4 runs (169 atoms): 79 to 87 s each on one H200.", "r²SCAN single points at the search's sites, with the search for lower states, in our DFT code (169 atoms): 9 s on one H100.", "r²SCAN relaxation and single point, in our DFT code, 6 runs (168 to 169 atoms): 170 to 360 s each on 8 vCPUs (AMD EPYC, Intel Xeon).", "single points in HSE06, DD-PBE0, HISS, with the search for lower states, in our DFT code, 16 runs (169 atoms): 40 to 63 s each on one H100.", "HSE06 relaxation and single point, in our DFT code, 3 runs (169 atoms): 24 to 34 s each on one H100.", "single points in HSE06, DD-PBE0, HISS, with the search for lower states, in our DFT code, 4 runs (168 to 169 atoms): 37 to 56 s each on one H200.", "HSE06 relaxation and single point, in our DFT code (168 atoms): 24 s on one H200.", "single points in r²SCAN, HSE06, DD-PBE0, HISS, with the search for lower states, in our DFT code (168 atoms): 136 s on one H200.", "single points in HSE06, with the search for lower states, in our DFT code (168 atoms): 44 s on one H200.", "r²SCAN relaxation and single point, in our DFT code, 3 runs (169 atoms): 12 to 15 s each on one H200.", "HSE06 relaxation and single point, in our DFT code, 4 runs (169 atoms): 486 to 1,637 s each on 16 vCPUs (AMD EPYC, Intel Xeon).", "the whole cell's rough r²SCAN force constants, by finite differences, in our DFT code, 9 runs (169 atoms): 122 to 178 s each on one H200.", "single points in HSE06, DD-PBE0, HISS, with the search for lower states, in our DFT code, 7 runs (169 atoms): 719 to 4,388 s each on 16 vCPUs (AMD EPYC, Intel Xeon).", "r²SCAN saddle search and single point, in our DFT code, 6 runs (169 atoms): 13 to 19 s each on one H200.", "HSE06 saddle search and single point, in our DFT code, 2 runs (169 atoms): 25 to 27 s each on one H200.", "HSE06 saddle search and single point, in our DFT code, 4 runs (169 atoms): 666 to 1,592 s each on 16 vCPUs (AMD EPYC, Intel Xeon).", "r²SCAN saddle search and single point, in our DFT code, 13 runs (169 atoms): 202 to 402 s each on 8 vCPUs (AMD EPYC).", "HSE06 saddle search and single point, in our DFT code, 12 runs (169 atoms): 28 to 40 s each on one H100.", "the whole cell's rough r²SCAN force constants, by finite differences, in our DFT code, 14 runs (169 atoms): 140 to 173 s each on one H100.", "the molecule H₂ in each method, in our DFT code (2 atoms): 141 s on 8 vCPUs (AMD EPYC).", "r²SCAN force constants by finite differences, in our DFT code, 7 runs (169 atoms): 180 to 947 s each on 8 vCPUs (AMD EPYC, Intel Xeon)."]}